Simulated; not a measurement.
{"step": "MoOCl* → MoCl* + O*", "face": "Mo(321)", "about": "Part of a network of reactions for the thermal atomic layer deposition of Mo on itself. The slab was cut from the crystal at rev-vdW-DF2's lattice (a = 3.149 Å), and is 8.2 Å thick, with its lowest 45% of atoms held. It has narrow (110) terraces, between close-packed steps. In rev-vdW-DF2's tests of this slab with Cl, CO and an adatom, a finer k-mesh than the energies' moved an energy of adsorption by up to 0.02 eV (0.9%), a wider cell (where the site was the same) by 0.010 eV (0.5%), and more held layers by 0.007 eV (0.4%), where the percentages are of those energies' mean size.", "method": "Plane-wave PAW DFT in our DFT code. rev-vdW-DF2 made the structures and vibrations, from starts that learned potentials proposed, and r²SCAN+rVV10, optB88-vdW and RPBE are single points on those structures. optB88-vdW is close kin to rev-vdW-DF2, so their agreement shows little, and RPBE has no dispersion, so it binds large fragments too weakly. A star marks what is adsorbed. Each fragment is alone in its cell on a clean face, where a film that grows is crowded and rough. Energies are electronic, with no zero-point energy unless they say so. The slab is Mo66, with its lowest 30 atoms held, in a cell of 1.11 nm² by 22.5 Å, with a dipole correction. Its k-mesh is 2×2 shifted for structures and 3×3 for energies, which are extrapolated from a Gaussian smearing of 0.2 eV. Each energy had a search for lower electronic states. rev-vdW-DF2's also tested for a magnet, and the other methods have spin only where it found one. Wavenumbers are with the slab held still, so by the reduced mass the stretch of a bond to one of its atoms is too low, by up to about half where that atom is much the lighter. Reactants and products are each at their lowest found, and apart, from runs that aren't among those timed here. Atoms count as bonded within 1.22 times the sum of their covalent radii plus 0.1 Å, and hollows of different stacking aren't told apart.", "search": "The learned potential PET-MAD began 18 scans and 40 guesses with the bonds half made, and refined the lowest, which it also tried at 24 other places. Another learned potential climbed from 32 copies of the lowest tops. DFT tried 2 of the lowest paths, and a lower one may exist. Moves between sites and conformers are taken to be faster than the step. One calculator jumped between all these structures, which is the likely cause of any warning on its trajectory's energy.", "known_errors": ["Against 15 barriers of small molecules on Ru, Rh, Ir and NiAl, derived from measurements (three are those of functionals that match molecular beams, one of them RPBE), the mean absolute error was 0.41 eV (46% of the mean size) in rev-vdW-DF2, 0.50 (55%) in r²SCAN+rVV10, 0.35 (39%) in optB88-vdW and 0.16 (18%) in RPBE. On average rev-vdW-DF2 put the 7 from the gas 0.56 eV (77%) too low, the 5 splittings on the surface 0.29 eV (31%) too low and the 3 recombinations 0.28 eV (22%) too high. In rev-vdW-DF2, 29 differences between them of over 0.2 eV (0.87 on average) were 58% off, and 86% had the right sign. So rev-vdW-DF2 missed our pass mark (0.2 eV and 25%, with differences under 50% off and 85% right in sign). RPBE met it. Trends between faces are barely tested. No measured case had a halogen, a precursor or a large ligand, or was on Mo or a silicide.", "In all 26 whole reactions that were checked against tabulated enthalpies (of metal halides, carbonyls and RuO₄), all four methods put the way from the gaseous precursor to the film too far uphill, by a mean 1.6 to 1.9 eV a molecule (47% to 57% of the mean size). Their spread doesn't show this error, and how it's shared among the steps is unknown.", "A random 162 steps were searched again on PET-MAD alone, about three times as hard and from another seed. In rev-vdW-DF2 its top was over 0.1 eV lower (about 14% of a typical barrier) in 24, and that much higher in 11. Only 10 of the lower ones were converged saddles that lead to the products, and those were at most 0.5 eV lower.", "As a test of the program alone, VASP made r²SCAN+rVV10 single points on the same structures for 1099 steps of smaller fragments without spin. Its barriers differed from our DFT code's by a mean 0.004 eV (0.6% of their mean size), and by at most 0.03."], "outcome": "The top is a saddle that was converged on DFT's forces, with a negative curvature along its mode. DFT relaxations from its two sides gave the structures before and after it. Those could stop at 0.05 eV/Å, so either may be a shelf and no true minimum.", "top_above_the_reactants_eV": {"rev-vdW-DF2": 0.61, "r²SCAN+rVV10": 0.54, "optB88-vdW": 0.62, "RPBE": 0.55, "range": "0.08 eV, 14% of their mean size (0.08 eV without RPBE)"}, "reaction_energy_eV": {"rev-vdW-DF2": -0.17, "r²SCAN+rVV10": -0.25, "optB88-vdW": -0.13, "RPBE": -0.18, "range": "0.12 eV, 66% of their mean size (0.12 eV without RPBE)", "signs": "agree"}, "rates": {"about": "By transition-state theory, at kT/h over the highest in free energy of the top and the two sides, with no tunnelling, diffusion or count of equivalent paths. Where two fragments meet, a constant is per site, and is to be multiplied by both coverages. The adsorbate's atoms vibrate harmonically on a rigid slab, with imaginary modes and those under 50 cm⁻¹ raised to that, which understates the entropy of what is loosely bound.", "°C": [200, 300, 400], "forward": {"rev-vdW-DF2_zero_point_change_to_the_top_eV": -0.02, "rev-vdW-DF2_prefactor_over_the_top_at_300_°C_per_s": "6.1e+12", "log10_rate_constant_per_s": {"rev-vdW-DF2": [6.4, 7.6, 8.4], "r²SCAN+rVV10": [7.1, 8.2, 8.9], "optB88-vdW": [6.3, 7.5, 8.3], "RPBE": [7.0, 8.1, 8.8], "range": [0.8, 0.7, 0.6], "range_without_RPBE": [0.8, 0.7, 0.6]}}, "backward": {"rev-vdW-DF2_zero_point_change_to_the_top_eV": -0.01, "rev-vdW-DF2_prefactor_over_the_top_at_300_°C_per_s": "7.0e+12", "log10_rate_constant_per_s": {"rev-vdW-DF2": [4.7, 6.1, 7.1], "r²SCAN+rVV10": [4.5, 6.0, 7.0], "optB88-vdW": [5.0, 6.4, 7.3], "RPBE": [5.2, 6.5, 7.5], "range": [0.7, 0.5, 0.5], "range_without_RPBE": [0.5, 0.4, 0.3]}}}, "in_rev-vdW-DF2": {"apart": {"MoOCl*": "Mo to 6 Mo; Cl to 1 Mo; O to 2 Mo", "MoCl*": "Mo to 6 Mo; Cl to 2 Mo", "O*": "O to 3 Mo"}, "along_the_path": {"before": {"eV_against_the_top_on_the_structures_mesh": -0.07, "parting_Mo1–O3_Å": 2.15, "bonded": "Mo to 4 Mo; Cl to 2 Mo; O to 2 Mo"}, "top": {"eV_against_the_top_on_the_structures_mesh": 0.0, "parting_Mo1–O3_Å": 2.59, "bonded": "Mo to 5 Mo; Cl to 2 Mo; O to 2 Mo"}, "after": {"eV_against_the_top_on_the_structures_mesh": -0.51, "parting_Mo1–O3_Å": 3.77, "bonded": "Mo to 6 Mo; Cl to 2 Mo; O to 2 Mo"}}, "at_the_top": {"bonds_to_the_slab_Å": {"Mo1–Mo(s)": [2.47, 2.54, 2.6, 2.63, 3.29], "Cl2–Mo(s)": [2.48, 2.58], "O3–Mo(s)": [1.93, 2.03]}, "own_bonds_Å": {"Mo1–Cl2": 2.81}, "bader_charge_e": -1.39, "bader_charges_e": {"Mo1": 0.24, "Cl2": -0.59, "O3": -1.04}, "work_function_eV": {"clean": 4.45, "with_it": 4.63}, "d_band_centre_of_the_bonded_atoms_when_clean_eV": -0.19, "largest_move_of_a_slab_atom_Å": 0.22, "wavenumbers_cm-1": "94i 64 105 143 146 197 245 378 538", "structure_Å": "Mo1 0.00 0.00 0.66; Cl2 -2.23 -0.70 2.20; O3 0.09 -2.49 1.37; Mo(s) -1.34 0.59 -1.42; Mo(s) 0.67 -1.31 -1.49; Mo(s) 1.67 1.18 -0.74; Mo(s) -0.36 2.99 -0.67; Mo(s) -1.50 -2.10 0.17; Mo(s) -3.43 -0.16 0.10; Mo(s) 0.66 -3.84 0.11"}}, "run_times": ["a search for a fragment's poses with the learned potential PET-MAD (69 atoms): 402 s on 16 vCPUs (AMD EPYC).", "a search for a step's saddles with the learned potential PET-MAD (69 atoms): 831 s on 16 vCPUs (AMD EPYC).", "rev-vdW-DF2 search for a saddle and its ends in our DFT code, with the learned potential PET-MAD choosing the steps (69 atoms): 806 s on 16 vCPUs (AMD EPYC).", "rev-vdW-DF2 relaxation of a slab in our DFT code (66 atoms): 29 s on 16 vCPUs (AMD EPYC).", "rev-vdW-DF2 single point on a slab in our DFT code, with a search for lower electronic states, 3 runs (66 to 69 atoms): 15 to 379 s each on 16 vCPUs (AMD EPYC).", "r²SCAN+rVV10 single point on a slab in our DFT code, with a search for lower electronic states, 2 runs (66 to 69 atoms): 109 to 183 s each on 16 vCPUs (AMD EPYC).", "optB88-vdW single point on a slab in our DFT code, with a search for lower electronic states, 2 runs (66 to 69 atoms): 31 to 69 s each on 16 vCPUs (AMD EPYC).", "RPBE single point on a slab in our DFT code, with a search for lower electronic states, 2 runs (66 to 69 atoms): 29 to 49 s each on 16 vCPUs (AMD EPYC).", "searches for saddles and their ends with a learned potential, and not DFT (69 atoms): 12 s on one shared H100.", "rev-vdW-DF2 force constants of an adsorbate by finite differences in our DFT code (69 atoms): 345 s on 16 vCPUs (AMD EPYC)."]}